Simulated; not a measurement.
{"formula": "Sc2RuZn2", "space_group": "I4/mmm", "property": "surface energy and work function", "of": {"face": "(1 0 3)", "termination": "half a plane of Ru, with Sc at 0.61 Å beneath it as cut"}, "method": {"name": "r²SCAN on a slab", "program": "dft"}, "notes": ["The cut leaves half of one plane on each side, and a face that ends in a whole plane can have very different values.", "The cut breaks 19.6 Sc–Zn (2.97 to 3.19 Å), 13.1 Sc–Ru (2.74 Å), 6.5 Sc–Sc (3.23 Å) and 6.5 Zn–Zn (2.62 Å) bonds per nm², for the two new faces together.", "The slab is bare and stoichiometric. A learned potential (PET-OMat) chose its cut and starting positions, from which r²SCAN relaxed it."], "caution": "Some of these results are doubtful; see the notes after them.", "values": {"surface_energy_J_per_m2": null, "work_function_eV": null}, "structure": {"cell": {"a": 3.229, "c": 16.26}, "sites": [["Sc", "4e", 0, 0, 0.4066], ["Ru", "2a", 0, 0, 0], ["Zn", "4e", 0, 0, 0.2103]], "relaxed_in": "r²SCAN", "starting_structure": "a calculated one, made by putting other elements into a structure from the Materials Project or the Crystallography Open Database and relaxing it with the learned potential PET-OMat", "slab": {"atoms": 60, "thickness_A": 16.6, "surface_cell": {"a": 6.46, "b": 9.6, "gamma": 99.7}}}, "ground_state": {"method": "r²SCAN", "program": "dft", "energy_above_hull_meV_per_atom": 44, "magnetic_order": "none"}, "notes_on_the_results": {"notes": ["More than 3.5 Å below the face, neighbouring atoms move 0.5 Å against each other as the slab relaxes, so it may no longer be a piece of this crystal. So its figures are unreliable, and none is given as a value."], "on_the_method": {"known_error": "None applies, since it gives no value."}}, "run_times": {"this_property": ["The learned potential PET-OMat, first guess at the structure, which DFT may not use (5 atoms): 10 s on 4 vCPUs (AMD EPYC).", "The learned potential PET-OMat, screening and relaxations of candidate slabs, 3 runs (at most 112 atoms): from 64 s (1 face) to 2.2 min (14 faces) on 16 vCPUs (Intel Xeon), summing to 4.6 min.", "r²SCAN relaxation in a fixed cell, 4 runs (cell with vacuum): from 18 s (10 atoms, 144 k-points, 5 steps) to 2.9 min (60 atoms, 24 k-points, 6 steps) on 16 vCPUs, summing to 5.5 min.", "r²SCAN single point, 4 runs: from 55 s (10 atoms, 289 k-points, cell with vacuum) to 1.8 min (5 atoms, 2,499 k-points) on 4 vCPUs (Intel Xeon), summing to 5.4 min.", "r²SCAN single point, 4 runs: from 22 s (10 atoms, 1,296 k-points) to 1.9 min (60 atoms, 54 k-points, cell with vacuum) on 16 vCPUs (AMD EPYC), summing to 3.7 min.", "Together these used 4.0 vCPU-hours.", "These runs were for 4 cuts of its faces together."]}}